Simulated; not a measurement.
{"formula": "InAlP2", "space_group": "P-4m2", "property": "point defect", "of": {"defect": "interstitial Al"}, "method": {"name": "HSE06 supercell at one k-point, with the atoms relaxed from where r²SCAN left them after a search in PBEsol, and corrected for its size, with r²SCAN's changes of energy in a larger supercell of 96 atoms", "program": "VASP 6.6.1, with our DFT code for the band gap and the permittivities, and pydefect 0.10.1 for the correction", "known_error": "This sort of defect wasn't checked systematically, but donors' levels deeper than 0.1 eV were 0.3 eV from measured ones on average, and anion vacancies' 0.5 eV; those tests had no larger supercell and no relaxation in the hybrid."}, "notes": ["Each charge's spin was chosen in PBEsol, at a k-point that splits degenerate levels, so a higher one may be the true one. Only its likeliest places were calculated, so a lower one may have been missed. Only the nearest neighbours are listed, so longer bonds may be left out.", "The remaining notes are on the crystal's structure and ground state.", "The gap in r²SCAN is typically 20 to 30% too narrow, by our tests."], "caution": "The crystal's structure or ground state is in some doubt; see the notes after the results.", "structure": {"cell": {"a": 4.017, "c": 5.693}, "sites": [["In", "1a", 0, 0, 0], ["Al", "1c", 0.5, 0.5, 0.5], ["P", "2g", 0, 0.5, 0.2725]], "relaxed_in": "r²SCAN", "starting_structure": "a calculated one, made by putting other elements into a structure from the Materials Project or the Crystallography Open Database and relaxing it with the learned potential PET-OMat"}, "values": {"host_band_gap_eV": 2.27, "stable_charges": [3, 2, 1, -1], "transition_levels": [{"charges": "+3/+2", "above_valence_band_eV": 1.04, "below_conduction_band_eV": 1.23}, {"charges": "+2/+1", "above_valence_band_eV": 1.42, "below_conduction_band_eV": 0.85}, {"charges": "+1/-1", "above_valence_band_eV": 2.06, "below_conduction_band_eV": 0.21}], "capture_of_a_carrier": {"charge_before": 3, "captures": "electron", "zero_phonon_line_eV": 1.23, "relaxation_energy_eV": 0.07, "mean_phonon_energy_meV": null, "huang_rhys_factor": null, "classical_barrier_to_nonradiative_capture_eV": null, "emission_peak_if_radiative_eV": 1.16, "emission_width_at_300_K_eV": 0.14}}, "ground_state": {"method": "r²SCAN", "program": "our DFT code", "energy_above_hull_meV_per_atom": 14, "magnetic_order": "none"}, "notes_on_the_results": {"notes": ["Charges from +3 to −1 were calculated, in a supercell of 48 atoms whose images lie 10.6 Å apart. There, at one mean-value k-point, away from Γ, VASP relaxed 20 defect structures with PBEsol, and then, with r²SCAN, the best at each charge that the defect held. A relaxation stops, often at its first step in the second functional, once it is predicted to gain under 4 meV more in the first or 8 meV in the second, and that gain is counted. One that runs out of steps may have up to 50 meV left. The size correction (after Kumagai and Oba) uses a static permittivity of 10.9.", "VASP then relaxed the perfect cell and five of the defect's structures in HSE06, on the same lattice. The perfect cell's atoms hardly moved. The valence-band top is the perfect cell's highest level, moved by r²SCAN's step from its k-point to the true top, and the gap of 2.3 eV is HSE06's by our DFT code.", "With r²SCAN, VASP also relaxed the states that are stable or nearly so in a larger supercell, of 96 atoms whose images lie 13.9 Å apart, and corrected them likewise. That changed their energies by −0.03 eV at +3, −0.02 eV at +2, −0.04 eV at +1, +0.12 eV at 0 and +0.15 eV at −1. HSE06 wasn't run in that cell, and its energies at those charges are given the same changes.", "As the Fermi level rises through the gap, the defect's charge goes from +3 to +2, then +1, then −1. (+3/+2) lies 1.04 eV above the valence-band top and 1.23 eV below the conduction-band bottom. (+2/+1) lies 1.42 eV above the valence-band top and 0.85 eV below the conduction-band bottom. (+1/−1) lies 2.06 eV above the valence-band top and 0.21 eV below the conduction-band bottom. It takes more than one electron at once (negative U), and there the charge 0 lies 0.15 eV higher.", "Counting from the valence-band top, the study from r²SCAN's energies, in the same gap, has (+3/+2) at 1.04 eV; (+2/+1) at 1.43 eV; (+1/−1) at 2.03 eV.", "At a charge of +3, it has 4 P at 2.36 Å. At a charge of +2, with one unpaired electron, it has 4 P at 2.38 Å. At a charge of +1, it has 4 P at 2.40 Å. At a charge of −1, it has 3 P at 2.41 to 2.50 Å, 2 In at 2.84 to 2.93 Å and 2 Al at 2.86 Å, and one In atom has moved 1.6 Å away from it.", "The defect's own relaxation in HSE06 gained 0.00 eV at +3, 0.00 eV at +2, 0.01 eV at +1, 0.01 eV at 0 and 0.01 eV at −1.", "At a charge of +3 the defect can capture an electron from the conduction-band bottom, which frees 1.23 eV. The atoms then move, by 1.0 amu^½ Å in mass-weighted distance, and give 0.07 eV to phonons, so the emission peaks at 1.16 eV. Of that relaxation, 0.02 eV is the correction for the cell's size, mostly for the ions' polarisation beyond it. The motion and its forces are only those within the cell. They relax too little within the cell for the phonons' energy to be told from noise, but by a classical estimate the band is 0.14 eV wide at half its height at 300 K. As it came, that energy is 35 meV, for a Huang–Rhys factor of 2.1, which is only for information. The two states' parabolas cross 4.6 eV up, which is the classical barrier to capture without light. Any error in HSE06's gap passes into these energies. With so little relaxation the barrier can't be told from noise either. In our one test, HSE06 put the emission of C in GaN 0.6 eV too low.", "The remaining notes are on the crystal's structure and ground state.", "Another structure of this formula, one from Alexandria in space group I-42d, lies 14 meV per atom below the crystal."]}, "run_times": {"this_property": ["Our DFT code, r²SCAN single point (4 atoms, 96 k-points): 8 s on 4 vCPUs (Intel Xeon Platinum 8259CL).", "Our DFT code, HSE06 single point with band energies (4 atoms, 108 k-points, bands at 2 k-points): 9 s on 16 vCPUs (AMD EPYC).", "Our DFT code, r²SCAN single point with band energies (4 atoms, 245 k-points, bands at 4 k-points): 7 s on 4 vCPUs (AMD EPYC 7R43).", "Our DFT code, r²SCAN DFPT Γ-point phonons, permittivity and Born charges with their ground state (4 atoms, 150 k-points, 700-point k-mesh for the density and further k-points of its own for the field's response): 51 s on 4 vCPUs (Intel Xeon).", "pydefect, finite-size charge corrections, 32 runs: 2 to 3 s each on 4 vCPUs, summing to 68 s.", "Its runs, timed or not, include those on the perfect crystal, and the semilocal search for the defect's structures."]}}